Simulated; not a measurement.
{"series": "Knocking atoms off Si₀.₅Ge₀.₅(100)-(2×1), with one H on each dimer atom, then modified (added O: 4 in the cell, or 3.3 per nm²), along the normal", "what_changes": "the kicked atoms", "about": "These values are gathered from the members' own records, and the series may have further members that aren't given here. A pair of members is compared in the methods that have both. The methods disagree on it if two put it in opposite orders, each by more than any stated margin, and it's otherwise too close to tell if one is within that margin. Signs are counted likewise. A percentage is null where the mean size is within the margin. Agreement between methods doesn't show that they're right.", "quantities": [{"quantity": "the least kick that takes it off, in eV", "methods_and_checks": ["Molecular dynamics in r²SCAN in VASP, on few k-points, with each threshold found to within 3%. Where surfaces are compared, each has one site, chosen for its few bonds to the host, and beside a foreign atom if any is. It needn't be the easiest site. A group's atoms all get the same velocity, and the threshold for a recoil of just one of them could be quite different. A sample was searched again in other functionals. Three thresholds in r²SCAN were checked against electron-beam damage. A threshold's largest part is the energy to free an atom, which was checked by 24 elements' cohesive energies, without zero-point or spin–orbit terms. In r²SCAN those are a mean of 0.36 eV (6%) off, and the differences between elements 0.51 eV (25%), of which 94% have the right sign. The three thresholds meet the marks that were set beforehand, and those differences miss theirs, of 20%. Neither check has a surface of this sort, so it's unchecked."], "members": [{"member": "O from atom 82, with 2 bonds to Si", "r²SCAN": 12.0}, {"member": "SiH from atom 70, with 3 bonds to Ge and O", "r²SCAN": 15.2}, {"member": "SiHO from atom 70, with 3 bonds to Ge, O and Si", "r²SCAN": 11.5}, {"member": "SiO from atom 62, with 4 bonds to Ge and Si", "note": "It probably has to squeeze past another atom. Its own record lists doubts.", "r²SCAN": 14.4, "PBEsol": 13.1, "RPBE": 12.2}, {"member": "SiO₂ from atom 63, with 4 bonds to Ge, O and Si", "note": "SiO leaves. After a weaker kick it comes back while moving fast sideways, and might then bounce off.", "r²SCAN": 15.5}]}, {"quantity": "the frozen removal energy, in eV", "methods_and_checks": ["In VASP, on few k-points. The energy to take the kicked atoms far away with every atom frozen, theirs and the slab's, as single points on the r²SCAN structure. The slab and the free atoms are each neutral, and each the lowest that a few starting spins led to. The other methods start from r²SCAN's electronic states, and only rVV10 has long-range dispersion. Nothing relaxes, so it's more than a desorption energy. It can't be measured."], "members": [{"member": "O from atom 82, with 2 bonds to Si", "r²SCAN": 8.61, "r²SCAN+rVV10": 8.66, "PBEsol": 8.87, "RPBE": 7.97, "HSE06": 8.4}, {"member": "SiH from atom 70, with 3 bonds to Ge and O", "r²SCAN": 10.91, "r²SCAN+rVV10": 11.06, "PBEsol": 10.57, "RPBE": 9.42, "HSE06": 11.23}, {"member": "SiHO from atom 70, with 3 bonds to Ge, O and Si", "r²SCAN": 9.68, "r²SCAN+rVV10": 9.87, "PBEsol": 9.24, "RPBE": 8.08, "HSE06": 9.92}, {"member": "SiO from atom 62, with 4 bonds to Ge and Si", "note": "Its own record lists doubts.", "r²SCAN": 7.76, "r²SCAN+rVV10": 7.99, "PBEsol": 7.52, "RPBE": 6.24, "HSE06": 7.9}, {"member": "SiO₂ from atom 63, with 4 bonds to Ge, O and Si", "r²SCAN": 13.3, "r²SCAN+rVV10": 13.56, "PBEsol": 12.77, "RPBE": 11.1, "HSE06": 13.66}], "agreement": {"margin": 0.1, "all methods": {"on_each_member's_sign": {"agree": 5, "disagree": 0}, "on_each_pair's_order": {"agree": 10, "disagree": 0}}, "r²SCAN+rVV10 against r²SCAN": {"on_each_member's_sign": {"agree": 5, "disagree": 0}, "on_each_pair's_order": {"agree": 10, "disagree": 0}, "mean_difference": 0.176, "mean_absolute_difference_as_percent_of_the_mean_size": 1.8, "mean_absolute_difference_in_changes_between_members_as_percent_of_their_mean_size": 3.7}, "PBEsol against r²SCAN": {"on_each_member's_sign": {"agree": 5, "disagree": 0}, "on_each_pair's_order": {"agree": 10, "disagree": 0}, "mean_difference": -0.258, "mean_absolute_difference_as_percent_of_the_mean_size": 3.6, "mean_absolute_difference_in_changes_between_members_as_percent_of_their_mean_size": 13.3}, "RPBE against r²SCAN": {"on_each_member's_sign": {"agree": 5, "disagree": 0}, "on_each_pair's_order": {"agree": 10, "disagree": 0}, "mean_difference": -1.49, "mean_absolute_difference_as_percent_of_the_mean_size": 14.8, "mean_absolute_difference_in_changes_between_members_as_percent_of_their_mean_size": 24.1}, "HSE06 against r²SCAN": {"on_each_member's_sign": {"agree": 5, "disagree": 0}, "on_each_pair's_order": {"agree": 10, "disagree": 0}, "mean_difference": 0.17, "mean_absolute_difference_as_percent_of_the_mean_size": 2.5, "mean_absolute_difference_in_changes_between_members_as_percent_of_their_mean_size": 9.9}}}]}